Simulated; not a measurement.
{"formula": "RaV(PO4)2", "space_group": "C2/m", "property": "magnetic ground state among collinear orders", "method": {"name": "r²SCAN+U (U = 1 eV on V)", "program": "dft", "known_error": "On oxides and halides with a U in our tests, it told rightly whether a magnet has a net moment or is an antiferromagnet in 158 of 184, missed measured ordered moments by 0.3 μB on average, and gave an order to 10 of 11 that really have none."}, "notes": ["The moments are spins alone, and a site's is that within a sphere whose radius is about 0.4 of its atom's shortest bond.", "The values with spin–orbit coupling rest on a further run, with no atom moved and the spins started along c. All the others leave it out.", "Nearly all the compounds of Ra from which the hull is built are copies of like elements' compounds, so a missing competing phase is likelier than usual.", "A U can give moments to a compound with one d electron that really has none, as it does the metal SrVO₃, and VO₂, whose ions really pair."], "caution": "Some of these results are doubtful; see the notes after them.", "values": {"magnetic_order": "antiferromagnetic", "kind_of_order_is_decided_in_this_method": true, "net_moment_μB_per_formula_unit": 0.0, "site_moments_μB": {"V": [0.8, -0.8]}, "with_spin_orbit": {"sizes_of_spin_moments_μB": {"V": 0.8}}, "without_it_on_the_same_k_points": {"sizes_of_spin_moments_μB": {"V": 0.8}}, "list_of_orders": [{"order": "the ground state's order (spins opposed in half of the V–V pairs at 4.85 Å and all at 7.93 Å)", "energy_meV_per_magnetic_atom": -2.5}, {"order": "spins opposed in half of the V–V pairs at 4.85 Å and none at 7.93 Å", "energy_meV_per_magnetic_atom": -2.5}, {"order": "spins opposed in none of the V–V pairs at 4.85 Å and all at 7.93 Å", "energy_meV_per_magnetic_atom": -0.1}, {"order": "parallel spins", "energy_meV_per_magnetic_atom": 0}, {"order": "spins opposed in all of the V–V pairs at 4.85 Å and all at 7.93 Å", "energy_meV_per_magnetic_atom": 1.0}]}, "structure": {"cell": {"a": 8.182, "b": 5.211, "c": 7.931, "beta": 95.57}, "sites": [["Ra", "2a", 0, 0, 0], ["V", "2c", 0, 0, 0.5], ["P", "4i", 0.3692, 0, 0.6994], ["O", "4i", 0.2227, 0, 0.5606], ["O", "4i", 0.3179, 0, 0.8779], ["O", "8j", 0.0273, 0.2576, 0.3249]], "relaxed_in": "r²SCAN+U (U = 1 eV on V)", "starting_structure": "a guess, made by putting other elements into another crystal's structure, with its cell estimated from like compounds, by learned potentials and a fit to DFT's volumes"}, "ground_state": {"method": "r²SCAN+U", "program": "dft", "energy_above_hull_meV_per_atom": 0}, "notes_on_the_results": {"notes": ["By their coarse meshes of k-points, the list's energies can be several meV off.", "Spins are opposed in half of the V–V pairs at 4.85 Å and in all at 5.21 Å. The spins form alternating (1 1 −1) layers, 3.9 Å apart.", "This is the lowest state found from seven collinear starts. The list's distances and energies, per V, are from rougher runs with fewer k-points, on the structure relaxed from parallel spins. With the full k-points, and relaxed only where that promised a gain, this state lies 2.4 meV per V below parallel spins. Relaxing this order promised next to no gain, so its structure is the one to which the parallel start relaxed. The list leaves out further states, from +1.0 up.", "The electrons with a U may settle in several states, and this is the lowest that a search found in this cell."]}}